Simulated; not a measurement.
{"formula": "Sc6SbO12", "space_group": "R-3", "property": "phonon spectrum", "method": {"name": "harmonic phonons by finite displacements in r²SCAN", "program": "The DFT code for the forces and phonopy 4.13 for the interpolation, with our own scripts for the force constants and sums", "known_error": "In our tests on crystals that r²SCAN makes magnetic metals, the highest optical frequency at Γ, without any longitudinal shift, was typically 4% from the measured one and at worst 19% (12 crystals), but it gave a stable ferromagnet (hcp Co) a large imaginary mode in two programs."}, "notes": ["The force constants are from frozen waves at 4 distinct wavevectors, on a superlattice that is at least 12 Å across. The softest waves were calculated again with more k-points.", "The electrons are smeared by 0.15 eV, which weakens any anomaly that comes from the Fermi surface.", "The sums over the modes are given whether or not the crystal survives to each temperature, and leave out anharmonicity, thermal expansion, the electrons' part and the spins' part.", "The k-points can move a metal's low modes far: in our tests a denser mesh raised one by half in one metal, and made a large imaginary one real in another.", "The spectrum is that of this magnetic state, and weak moments that the real metal lacks could hide an instability.", "An instability that the Fermi surface causes between the calculated wavevectors could be missed, as could a weak one to a uniform strain.", "The Debye temperature is that of a Debye spectrum with the same mean frequency, and can lie far from the usual one, which rests on the sound waves.", "The dispersion's lines are in the reciprocal axes of the conventional cell, and run from Γ up to the wave that doubles the primitive cell. A point with * is interpolated, which is least sure for the lowest branches, and can make a real mode imaginary.", "Wavevectors q are in the reciprocal axes of the conventional cell. After ≡ comes the shortest equivalent one.", "The values leave out spin–orbit coupling.", "The remaining notes are on the crystal's structure and ground state.", "r²SCAN can give a metal moments that are too large, or that the real one lacks, and can choose the wrong order."], "caution": "Some of these results are doubtful; see the notes after them.", "values": {"has_imaginary_modes": false, "highest_frequency_cm-1": 731, "optical_frequencies_at_gamma_cm-1": [126, 153, 153, 159, 159, 173, 192, 192, 208, 208, 223, 223, 225, 225, 246, 275, 276, 276, 282, 282, 307, 314, 314, 339, 342, 342, 343, 351, 355, 355, 381, 381, 387, 387, 423, 437, 439, 439, 444, 450, 450, 462, 522, 528, 552, 552, 577, 577, 627, 641, 641, 664, 664, 730], "frequencies_at_zone_boundary_cm-1": {"q = (0, 1/2, 1) ≡ (1/2, 1/2, 0)": [48, 81, 116, 123, 125, 152, 153, 157, 174, 185, 198, 200, 208, 212, 233, 234, 247, 247, 254, 258, 279, 282, 286, 297, 307, 312, 322, 323, 335, 335, 345, 349, 354, 373, 379, 387, 398, 411, 417, 429, 442, 456, 456, 475, 479, 496, 518, 552, 564, 567, 579, 605, 620, 640, 674, 681, 725], "q = (1/2, 0, 1/2)": [91, 98, 103, 115, 123, 138, 158, 164, 174, 178, 178, 194, 203, 206, 227, 228, 244, 248, 260, 272, 283, 287, 300, 304, 313, 317, 324, 329, 343, 344, 346, 352, 365, 376, 377, 390, 399, 417, 418, 420, 434, 439, 461, 482, 485, 487, 499, 537, 583, 589, 596, 599, 621, 624, 663, 686, 729], "q = (0, 0, 3/2) ≡ (0, 1, 1/2)": [94, 102, 102, 123, 123, 125, 158, 170, 170, 186, 186, 200, 200, 217, 232, 232, 239, 239, 245, 248, 261, 261, 300, 302, 308, 308, 316, 316, 325, 327, 348, 348, 371, 371, 381, 382, 406, 406, 433, 433, 445, 458, 458, 465, 497, 504, 542, 542, 559, 559, 571, 618, 620, 620, 684, 684, 720]}, "dispersion_cm-1": {"(ζ, 0, 0)": {"ζ = 0": [0, 0, 0, 126, 153, 153, 159, 159, 173, 192, 192, 208, 208, 223, 223, 225, 225, 246, 275, 276, 276, 282, 282, 307, 314, 314, 339, 342, 342, 343, 351, 355, 355, 381, 381, 387, 387, 423, 437, 439, 439, 444, 450, 450, 462, 522, 528, 552, 552, 577, 577, 627, 641, 641, 664, 664, 730], "ζ = 3/4*": [69, 96, 109, 111, 135, 149, 153, 166, 172, 176, 187, 198, 203, 215, 233, 238, 243, 253, 258, 263, 273, 274, 286, 302, 303, 318, 325, 329, 332, 332, 340, 342, 365, 371, 378, 383, 402, 414, 416, 430, 434, 454, 460, 470, 479, 509, 521, 543, 560, 566, 577, 613, 624, 638, 676, 679, 725], "ζ = 3/2": [48, 81, 116, 123, 125, 152, 153, 157, 174, 185, 198, 200, 208, 212, 233, 234, 247, 247, 254, 258, 279, 282, 286, 297, 307, 312, 322, 323, 335, 335, 345, 349, 354, 373, 379, 387, 398, 411, 417, 429, 442, 456, 456, 475, 479, 496, 518, 552, 564, 567, 579, 605, 620, 640, 674, 681, 725]}, "(ζ, ζ, 0)": {"ζ = 0": [0, 0, 0, 126, 153, 153, 159, 159, 173, 192, 192, 208, 208, 223, 223, 225, 225, 246, 275, 276, 276, 282, 282, 307, 314, 314, 339, 342, 342, 343, 351, 355, 355, 381, 381, 387, 387, 423, 437, 439, 439, 444, 450, 450, 462, 522, 528, 552, 552, 577, 577, 627, 641, 641, 664, 664, 730], "ζ = 1/3*": [57, 76, 94, 117, 148, 149, 159, 161, 171, 178, 190, 199, 211, 214, 224, 237, 241, 245, 259, 266, 276, 282, 288, 300, 310, 317, 322, 328, 331, 339, 347, 351, 357, 370, 387, 388, 406, 410, 416, 427, 442, 449, 459, 471, 480, 496, 517, 544, 561, 575, 585, 615, 618, 640, 673, 678, 726], "ζ = 1/2": [48, 81, 116, 123, 125, 152, 153, 157, 174, 185, 198, 200, 208, 212, 233, 234, 247, 247, 254, 258, 279, 282, 286, 297, 307, 312, 322, 323, 335, 335, 345, 349, 354, 373, 379, 387, 398, 411, 417, 429, 442, 456, 456, 475, 479, 496, 518, 552, 564, 567, 579, 605, 620, 640, 674, 681, 725]}, "(0, 0, ζ)": {"ζ = 0": [0, 0, 0, 126, 153, 153, 159, 159, 173, 192, 192, 208, 208, 223, 223, 225, 225, 246, 275, 276, 276, 282, 282, 307, 314, 314, 339, 342, 342, 343, 351, 355, 355, 381, 381, 387, 387, 423, 437, 439, 439, 444, 450, 450, 462, 522, 528, 552, 552, 577, 577, 627, 641, 641, 664, 664, 730], "ζ = 3/4*": [86, 86, 112, 124, 144, 144, 159, 159, 164, 182, 182, 193, 193, 214, 226, 241, 252, 252, 265, 265, 277, 277, 283, 314, 314, 322, 329, 337, 337, 340, 340, 346, 365, 365, 366, 382, 403, 403, 404, 426, 426, 464, 464, 465, 487, 515, 522, 522, 556, 583, 583, 611, 624, 624, 677, 677, 727], "ζ = 3/2": [94, 102, 102, 123, 123, 125, 158, 170, 170, 186, 186, 200, 200, 217, 232, 232, 239, 239, 245, 248, 261, 261, 300, 302, 308, 308, 316, 316, 325, 327, 348, 348, 371, 371, 381, 382, 406, 406, 433, 433, 445, 458, 458, 465, 497, 504, 542, 542, 559, 559, 571, 618, 620, 620, 684, 684, 720]}}, "density_of_states": {"bin_width_cm-1": 40, "percent_of_modes": [0, 2, 4, 7, 8, 8, 8, 9, 11, 7, 7, 7, 4, 4, 4, 5, 2, 1, 2]}, "mean_frequency_cm-1": 352, "mean_frequency_by_element_cm-1": {"Sc": 236, "Sb": 232, "O": 420}, "debye_temperature_of_the_mean_frequency_K": 676, "widest_gap_cm-1": 34, "branch_groups": [{"branches": 54, "range_cm-1": [0, 641], "kinetic_energy_percent": {"O": 61, "Sc": 33}}, {"branches": 2, "range_cm-1": [663, 686], "kinetic_energy_percent": {"O": 95}}, {"branches": 1, "range_cm-1": [720, 731], "kinetic_energy_percent": {"O": 99}}], "zero_point_energy_meV_per_atom": 65.5, "vibrational_free_energy_meV_per_atom": {"50 K": 65, "100 K": 64, "200 K": 57, "298 K": 42, "600 K": -41, "1000 K": -206}, "vibrational_entropy_J_per_K_mol_atoms": {"50 K": 0.8, "100 K": 3.6, "200 K": 11.3, "298 K": 18.2, "600 K": 33.3, "1000 K": 45.5}, "isochoric_heat_capacity_J_per_K_mol_atoms": {"50 K": 2.0, "100 K": 7.0, "200 K": 15.2, "298 K": 19.3, "600 K": 23.3, "1000 K": 24.3}, "isochoric_specific_heat_at_298_K_J_per_g_K": 0.629, "mean_on_site_force_constant_N_per_m": {"Sc": 173, "Sb": 524, "O": 190}, "rms_displacement_along_one_axis_at_298_K_Å": {"Sc": 0.079, "Sb": 0.055, "O": 0.084}, "rms_displacement_along_one_axis_at_0_K_Å": {"Sc": 0.044, "Sb": 0.029, "O": 0.056}, "rms_displacement_by_axis_at_298_K_Å": {"Sc": {"c": 0.075, "perpendicular to c": 0.08}, "Sb": {"c": 0.057, "perpendicular to c": 0.055}, "O": {"c": 0.08, "perpendicular to c": 0.086}}}, "structure": {"cell": {"a": 9.279, "c": 8.709}, "sites": [["Sc", "18f", 0.0391, 0.2532, 0.6453], ["Sb", "3a", 0, 0, 0], ["O", "18f", 0.03, 0.1958, 0.8831], ["O", "18f", 0.0283, 0.2156, 0.3951]], "relaxed_in": "r²SCAN", "starting_structure": "a calculated one from the Alexandria database"}, "ground_state": {"method": "r²SCAN", "program": "dft", "energy_above_hull_meV_per_atom": 52, "magnetic_order": "ferromagnetic"}, "notes_on_the_results": {"notes": ["The zone's boundary is listed only where a wave doubles the cell. The softest mode there has 63% of its kinetic energy on Sc and 37% on O, and moves the atoms mostly perpendicular to c.", "It's calculated as a metal, without LO–TO splitting, so if the real crystal has a gap, the top of each band of modes may be too low.", "The forces are those of its calculated ferromagnetic order at 0 K.", "The remaining notes are on the crystal's structure and ground state.", "The ground state's Fermi level lies about 0.2 eV below a gap of about 4.3 eV, with 1 hole between them for every 19 atoms. The crystal's carriers and moments are those of holes in its anions' p bands. A functional without exact exchange spreads such holes too far, and so can a hybrid on the same symmetric structure. A real crystal would probably trap them, on single anions or in bonds between two, and not be a magnetic metal."]}, "run_times": {"this_property": ["r²SCAN single point, 123 runs (spin-polarised): from 13 s (19 atoms, 160 k-points) to 3.7 min (38 atoms, 216 k-points) on 16 vCPUs, summing to 3.0 h.", "phonopy, phonon spectrum and thermal properties from given force constants (19 atoms): 2 s on 4 vCPUs (AMD EPYC).", "phonopy, phonon density of states from given force constants (19 atoms): 2 s on 4 vCPUs (AMD EPYC).", "phonopy, phonon dispersion from given force constants (19 atoms): 2 s on 4 vCPUs (AMD EPYC).", "Together these used 47 vCPU-hours."]}}